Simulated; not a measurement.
{"reaction": "Ru(Me-amd)2(CO)2 → Ru(Me-amd)(CO)2 + Me-amd", "what": "Loss of Me-amd from dicarbonylbis(N,N'-dimethylacetamidinato)ruthenium as a radical, in the gas", "ligands": {"Me-amd": "N,N'-dimethylacetamidinato", "CO": "carbonyl"}, "about": "Each species is calculated as one uncharged molecule in vacuum, in its lowest form found, whatever its form in a real solid, liquid or vapour. Molecules are chosen to fill series, and some have never been made.", "series": ["Loss of X from Ru(CO)2X2 as a radical, in the gas"], "method": {"program": "The DFT code, in Gaussian basis sets, with all electrons and scalar relativity (X2C).", "structures": "Shapes, conformers and spins were searched with the learned potential OrbMol-v2. The lowest few of each spin were then relaxed in PBE0-D3(BJ), which also gave the harmonic vibrations. That used x2c-TZVPPall on C and H, and the energies' basis on other atoms.", "energies": "Single points on those structures, each with a search for lower electronic states, in x2c-TZVPPall (quadruple zeta from K on) with added diffuse functions, and with no counterpoise correction. Open shells are unrestricted, and so is a singlet where that lowers it. Each species has the spin that is lowest in ωB97M-V, which is the main method. ωB97M(2) is a double hybrid. Its second-order term can fail badly for a partly filled d shell, above all in the first row.", "CCSD(T)": "On restricted Hartree–Fock orbitals, in x2c-TZVPPall, plus MP2's change on going to x2c-QZVPPall with added diffuse functions. Hf to Hg instead have cc-pwCVTZ-PP and cc-pwCVQZ-PP, with core potentials. The valence is correlated, with any shells just under it, and the rest is frozen. It isn't extrapolated to a complete basis. Where CCSD(T)'s reference wasn't Hartree–Fock's lowest determinant, both runs of MP2 kept that reference, by maximum overlap. ", "thermal_terms": "An ideal gas at 1 bar, of rigid rotors with PBE0-D3(BJ)'s unscaled harmonic vibrations. The entropy of modes under about 100 cm⁻¹ is damped by Grimme's formula. Only one conformer counts, so entropies and free energies of floppy molecules are rough. All the methods share these terms, and the spin–orbit shift.", "charges_and_bond_orders": "Intrinsic charges and spin populations come from the DFT code's own form of intrinsic atomic orbitals, and bond orders are Wiberg–Mayer indices in similar orbitals.", "spin_orbit_coupling": "Its shift is that of self-consistent two-component PBE0, in a triple-zeta basis with spin–orbit core potentials on heavy atoms. A light degenerate radical has its first-order lowering instead, and a free F, Cl or Br atom has its hydride's shift plus that lowering (an atom's from the DFT code's built-in PBE atom)."}, "check_against_measurements": "This reaction counts as unchecked, as the check had too few cases like it. On 30 measured transition metals' bond enthalpies (nearly all to F, Cl or methyl, and none of them to Zr or Hf), ωB97M-V is off by a mean of 18 kJ/mol (4.8%), and passes the marks that were set beforehand.", "check_of_the_search": "Of 139 random reactions that were searched again, with 2.5 times the effort and other random starts, 0 of 263 species and 2 of 32 saddles came out over 4 kJ/mol lower. The largest fall in a barrier was 41 kJ/mol (13%). The reaction enthalpies moved by a mean of 0.1 kJ/mol (0.04%). That leaves out 1 whose repeat hadn't ended.", "doubts": ["Some of these results are doubtful; see the notes after them."], "products_less_reactants": {"enthalpy_at_298_K_kJ_per_mol": {"ωB97M-V": 296.3, "PBE0-D3(BJ)": 287.0, "r²SCAN-D4": 290.0, "ωB97M(2)": 330.3, "CCSD(T)": 317.5}, "agreement": "The 5 values agree on its sign. They span 43 kJ/mol, or 15% of ωB97M-V's.", "its_parts_kJ_per_mol": {"ωB97M-V electronic energy": 310.4, "spin–orbit shift": -0.5, "PBE0-D3(BJ) zero-point energy": -14.3, "heating to 298 K": 0.7}, "PBE0-D3(BJ)_entropy_at_298_K_J_per_mol_K": 217, "ωB97M-V_Gibbs_energy_at_1_bar_kJ_per_mol": {"298 K": 232, "500 K": 185, "700 K": 138}, "D3(BJ)_dispersion's_part_of_PBE0's_value_kJ_per_mol": 29.1}, "the_broken_bond_in_PBE0-D3(BJ)": {"ligand": "Me-amd", "binds": "by 2 of its 2 possible donor atoms", "distances_Å": {"Ru–N": [2.08, 2.122]}, "sum_of_those_bonds'_orders": 0.82, "ligand's_intrinsic_charge_e": -0.33, "ligand's_Bader_charge_e": -0.43, "electronic_energy_to_part_the_unrelaxed_fragments_kJ_per_mol": 440, "their_relaxation_afterwards_kJ_per_mol": {"the rest": -96, "the ligand": -43}}, "ceilings_on_the_rate": {"method": "A rough ceiling, as no path was searched: the equilibrium constant, times the rate at which the two products would rejoin if every collision of hard spheres 5 Å across did so, and at most kT/h. A barrier to rejoining, a change of spin or the need to line up makes the real rate lower, perhaps by powers of ten. It's the forward rate alone, in the high-pressure limit, so a small molecule at a reactor's pressure can be far slower, and a surface far faster. The rates aren't checked against measurements, and an error of 10 kJ/mol changes one 8-fold at 300 °C. The methods share their entropies, whose error can be tenfold too, and isn't in the spread.", "200 °C": {"log10_of_the_rate_per_s": {"ωB97M-V": -11.4, "PBE0-D3(BJ)": -10.4, "r²SCAN-D4": -10.7, "ωB97M(2)": -15.2, "CCSD(T)": -13.8}, "spread_across_methods_in_powers_of_ten": 4.8, "in_ωB97M-V": {"set_by": "the products' parting", "ΔH_kJ_per_mol": 295, "log10_of_the_prefactor_of_exp(−ΔH/RT)_per_s": 21.1}}, "300 °C": {"log10_of_the_rate_per_s": {"ωB97M-V": -5.7, "PBE0-D3(BJ)": -4.8, "r²SCAN-D4": -5.1, "ωB97M(2)": -8.8, "CCSD(T)": -7.6}, "spread_across_methods_in_powers_of_ten": 3.9, "in_ωB97M-V": {"set_by": "the products' parting", "ΔH_kJ_per_mol": 294, "log10_of_the_prefactor_of_exp(−ΔH/RT)_per_s": 21.1}}, "400 °C": {"log10_of_the_rate_per_s": {"ωB97M-V": -1.6, "PBE0-D3(BJ)": -0.9, "r²SCAN-D4": -1.1, "ωB97M(2)": -4.2, "CCSD(T)": -3.3}, "spread_across_methods_in_powers_of_ten": 3.4, "in_ωB97M-V": {"set_by": "the products' parting", "ΔH_kJ_per_mol": 293, "log10_of_the_prefactor_of_exp(−ΔH/RT)_per_s": 21.1}}}, "species": [{"species": "Ru(Me-amd)2(CO)2", "name": "dicarbonylbis(N,N'-dimethylacetamidinato)ruthenium", "formula": "C10H18N4O2Ru", "spin": "singlet", "spins_tried": ["singlet", "triplet", "quintet"], "starts_relaxed": {"by the learned potential": 46, "by DFT, until clearly higher": 6}, "in_PBE0-D3(BJ)": {"bonds_to_the_centre": [{"ligand": "Me-amd", "count": 2, "binds": "by 2 of its 2 possible donor atoms", "distances_Å": {"Ru–N": [2.08, 2.122]}, "sum_of_those_bonds'_orders": 0.82, "ligand's_intrinsic_charge_e": -0.33}, {"ligand": "CO", "count": 2, "distances_Å": {"Ru–C": 1.857}, "bond_order": 1.08, "relaxed_force_constant_N_per_m": 326, "ligand's_intrinsic_charge_e": -0.08}], "angles_degrees": {"C–Ru–C": [91], "C–Ru–N": [94, 95, 104, 166], "N–Ru–N": [62, 85, 97, 153]}, "centre's_charge_e": {"intrinsic": 0.82, "Bader": 1.23}, "dipole_moment_D": 4.41, "highest_filled_level_eV": -5.48, "orbital_gap_eV": 5.08, "zero_point_energy_kJ_per_mol": 737.0, "entropy_at_298_K_J_per_mol_K": 647, "strongest_harmonic_infrared_bands_[cm⁻¹,km/mol]": [[1587, 193], [1634, 474], [2054, 938], [2120, 824], [2978, 197]], "atoms_Å": "Ru 0.000 0.000 0.000; C -3.238 -0.487 -0.492; N -1.920 -0.121 -0.896; C -1.414 -0.320 -2.102; C -2.219 -0.710 -3.298; N -0.107 -0.152 -2.072; C 0.818 -0.254 -3.153; H -3.574 0.169 0.314; H -3.287 -1.518 -0.111; H -3.964 -0.405 -1.307; H -2.484 -1.769 -3.248; H -1.673 -0.542 -4.224; H -3.146 -0.138 -3.336; H 1.443 0.643 -3.207; H 0.322 -0.372 -4.120; H 1.490 -1.108 -3.018; C -0.545 -3.254 -0.288; N -0.283 -2.056 0.441; C -0.730 -1.798 1.659; C -1.351 -2.814 2.560; N -0.571 -0.518 1.932; C -0.904 0.172 3.135; H 0.265 -3.442 -0.995; H -1.475 -3.192 -0.872; H -0.626 -4.131 0.362; H -2.369 -3.040 2.231; H -0.781 -3.743 2.535; H -1.398 -2.467 3.589; H -0.053 0.764 3.483; H -1.737 0.866 2.975; H -1.190 -0.507 3.943; C 0.018 1.857 0.016; O 0.008 3.001 0.065; C 1.821 -0.039 0.364; O 2.950 -0.076 0.546"}}, {"species": "Ru(Me-amd)(CO)2", "name": "dicarbonyl(N,N'-dimethylacetamidinato)ruthenium", "formula": "C6H9N2O2Ru", "spin": "doublet", "⟨S²⟩_in_ωB97M-V": 0.755, "spins_tried": ["doublet", "quartet"], "starts_relaxed": {"by the learned potential": 30, "by DFT, until clearly higher": 3}, "in_PBE0-D3(BJ)": {"bonds_to_the_centre": [{"ligand": "Me-amd", "count": 1, "binds": "by 2 of its 2 possible donor atoms", "distances_Å": {"Ru–N": [2.106, 2.106]}, "sum_of_those_bonds'_orders": 0.76, "ligand's_intrinsic_charge_e": -0.39}, {"ligand": "CO", "count": 2, "distances_Å": {"Ru–C": 1.866}, "bond_order": 1.11, "relaxed_force_constant_N_per_m": 327, "ligand's_intrinsic_charge_e": -0.11}], "angles_degrees": {"C–Ru–C": [89], "C–Ru–N": [104, 166], "N–Ru–N": [62]}, "centre's_charge_e": {"intrinsic": 0.61, "Bader": 0.93}, "centre's_intrinsic_spin_population": 1.08, "dipole_moment_D": 4.46, "highest_filled_level_eV": -5.72, "orbital_gap_eV": 3.07, "zero_point_energy_kJ_per_mol": 388.6, "entropy_at_298_K_J_per_mol_K": 502, "strongest_harmonic_infrared_bands_[cm⁻¹,km/mol]": [[1433, 102], [1593, 230], [2052, 1102], [2123, 796], [2990, 112]], "atoms_Å": "Ru 0.000 0.000 0.000; C -2.654 1.700 -1.080; N -1.348 1.117 -1.171; C -0.813 0.699 -2.309; C -1.418 0.943 -3.651; N 0.303 0.026 -2.084; C 1.119 -0.564 -3.105; H -3.457 0.951 -1.125; H -2.751 2.222 -0.128; H -2.837 2.431 -1.875; H -0.758 0.619 -4.453; H -1.640 2.003 -3.781; H -2.362 0.401 -3.739; H 0.656 -1.445 -3.566; H 1.366 0.144 -3.903; H 2.060 -0.888 -2.662; C 1.436 -0.990 0.665; O 2.329 -1.588 1.060; C -0.700 0.113 1.726; O -1.161 0.169 2.772"}}, {"species": "Me-amd", "name": "the neutral radical of the N,N'-dimethylacetamidinato ligand", "formula": "C4H9N2", "smiles": "C[N]C(C)=NC", "spin": "doublet", "⟨S²⟩_in_ωB97M-V": 0.786}], "notes_on_the_results": {"doubts": ["The DFT code warned of Me-amd in CCSD(T) (reference not lowest), so that method's value is less sure."]}, "run_times": ["search over shapes, conformers and spins, with the learned potential OrbMol-v2, 3 runs (15 to 35 atoms): 58 to 679 s each on 4 vCPUs (AMD EPYC).", "PBE0-D3(BJ) relaxations and vibrations, in the DFT code (35 atoms): 1,843 s on 16 vCPUs (AMD EPYC).", "single points in four functionals, with PBE0's charges and bond orders, in the DFT code (35 atoms): 307 s on 16 vCPUs (AMD EPYC).", "PBE0-D3(BJ) relaxations and vibrations, in the DFT code (20 atoms): 1,262 s on 8 vCPUs (AMD EPYC).", "single points in four functionals, with PBE0's charges and bond orders, in the DFT code (20 atoms): 377 s on 8 vCPUs (AMD EPYC).", "PBE0-D3(BJ) relaxations and vibrations, in the DFT code (15 atoms): 69 s on 4 vCPUs (AMD EPYC).", "single points in four functionals, with PBE0's charges and bond orders, in the DFT code (15 atoms): 68 s on 4 vCPUs (AMD EPYC).", "PBE0 single points without and with spin–orbit coupling, in the DFT code (35 atoms): 33 s on 16 vCPUs (AMD EPYC).", "CCSD(T) in a triple-zeta basis, and MP2 in a quadruple-zeta one, in the DFT code, 2 runs (20 to 35 atoms): 116 to 153 s each on one H200.", "PBE0 single points without and with spin–orbit coupling, in the DFT code (20 atoms): 174 s on 8 vCPUs (AMD EPYC).", "PBE0 single points without and with spin–orbit coupling, in the DFT code (15 atoms): 29 s on 4 vCPUs (AMD EPYC).", "CCSD(T) in a triple-zeta basis, and MP2 in a quadruple-zeta one, in the DFT code, 2 runs (15 atoms): 464 to 522 s each on 16 vCPUs (AMD EPYC).", "PBE0-D3(BJ) single points of the two unrelaxed fragments, in the DFT code (20 atoms): 20 s on 16 vCPUs (AMD EPYC)."]}